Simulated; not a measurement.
{"formula": "ScInS3", "space_group": "P2_1/m", "property": "Seebeck coefficient against doping and temperature", "of": {"carriers": "holes"}, "method": {"name": "Boltzmann equation at a constant relaxation time, on HSE06's bands with spin–orbit coupling, as our own script fitted them to its levels and r²SCAN's", "program": "The DFT code and BoltzTraP2 26.3.1", "known_error": "In our only tests with gaps over 1 eV in r²SCAN, on three oxides and TiCoSb, whose gaps reach 2.2 eV, it fell short of all 14 measured coefficients, typically by a third. Our checks add no k-points between the lines that a note describes, so a value can occasionally be off by several times what they show, above all where many bands cross near an edge, as in a supercell."}, "notes": ["Each mass is that of one parabolic band with as many holes and the same conductivity or Seebeck coefficient.", "The values without an axis are for grains of all orientations side by side. In so low a symmetry the axes are the conductivity's principal ones, which are found anew at each doping and temperature.", "While one sign of carrier conducts, the coefficient depends on how the relaxation time changes with energy, and not on its length. The second set of values has scattering in proportion to the density of states, which in doped crystals missed measurements by more, nearly always falling short, and sometimes had the wrong sign.", "The highest power factor is sought among the dopings of 10¹⁷ to 10²¹ per cm³ that give the coefficient the carriers' own sign, and leave the Fermi level within 0.5 eV of the gap.", "Doping only moves the Fermi level in the static crystal's bands, which is crude at 10²¹ per cm³. Phonon drag and polarons are left out, and whether the crystal can be so doped or so heated isn't calculated.", "The remaining notes are on the crystal's structure and ground state.", "The gap in r²SCAN+rVV10 is typically 20 to 30% too narrow, by our tests."], "caution": "The crystal's structure or ground state is in some doubt; see the notes after the results.", "values": {"net_doping_per_cm3": [1e+18, 1e+19, 1e+20, 1e+21], "seebeck_coefficient_microvolt_per_K": {"300 K": [497, 302, 128, 45], "600 K": [599, 402, 215, 88], "900 K": [671, 473, 281, 128]}, "seebeck_coefficient_with_scattering_by_density_of_states_microvolt_per_K": {"300 K": [441, 247, 78, -19], "600 K": [529, 332, 143, 7], "900 K": [589, 391, 197, 43]}, "seebeck_coefficient_by_axis_microvolt_per_K": {"best conducting": {"300 K": [492, 296, 121, 23], "600 K": [583, 386, 196, 44], "900 K": [637, 439, 244, 70]}, "second": {"300 K": [525, 330, 158, 91], "600 K": [666, 469, 284, 151], "900 K": [752, 554, 360, 188]}, "third": {"300 K": [496, 301, 124, 5], "600 K": [584, 387, 196, 60], "900 K": [655, 458, 266, 134]}}, "conductivity_over_relaxation_time_1e18_per_ohm_m_s": {"300 K": [0.035, 0.34, 3.1, 16], "600 K": [0.026, 0.26, 2.4, 15], "900 K": [0.02, 0.2, 1.9, 14]}, "conductivity_over_relaxation_time_by_axis_1e18_per_ohm_m_s": {"best conducting": {"300 K": [0.076, 0.75, 6.5, 28], "600 K": [0.054, 0.53, 4.8, 23], "900 K": [0.036, 0.36, 3.4, 19]}, "second": {"300 K": [0.014, 0.14, 1.5, 17], "600 K": [0.015, 0.15, 1.6, 18], "900 K": [0.017, 0.17, 1.7, 18]}, "third": {"300 K": [0.013, 0.13, 1.2, 4.3], "600 K": [0.0097, 0.096, 0.87, 4.0], "900 K": [0.0068, 0.067, 0.63, 3.9]}}, "fermi_level_below_the_valence_band_top_eV": {"300 K": [-0.09, -0.02, 0.06, 0.23], "600 K": [-0.24, -0.12, 0.02, 0.21], "900 K": [-0.42, -0.24, -0.05, 0.18]}, "conductivity_mass_in_electron_masses": {"300 K": [0.81, 0.82, 0.92, 1.7], "600 K": [1.1, 1.1, 1.2, 1.9], "900 K": [1.4, 1.4, 1.5, 2.1]}, "seebeck_mass_in_electron_masses": {"300 K": [1.0, 1.0, 1.1, 1.5], "600 K": [1.1, 1.1, 1.2, 1.5], "900 K": [1.3, 1.3, 1.4, 1.6]}, "highest_power_factor_over_relaxation_time_1e10_W_per_m_K2_s": {"300 K": 5.1, "600 K": 13, "900 K": 22}, "doping_at_that_power_factor_per_cm3": {"300 K": 7e+19, "600 K": 3e+20, "900 K": 8e+20}, "seebeck_coefficient_at_that_power_factor_microvolt_per_K": {"300 K": 148, "600 K": 143, "900 K": 138}, "gap_of_these_bands_eV": 2.74}, "structure": {"cell": {"a": 6.499, "b": 3.853, "c": 9.941, "beta": 99.94}, "sites": [["Sc", "2e", 0.0118, 0.25, 0.1623], ["In", "2e", 0.5109, 0.25, 0.702], ["S", "2e", 0.1509, 0.25, 0.7251], ["S", "2e", 0.3126, 0.25, 0.3809], ["S", "2e", 0.7738, 0.25, 0.9316]], "relaxed_in": "r²SCAN+rVV10", "starting_structure": "a calculated one from the Alexandria database"}, "ground_state": {"method": "r²SCAN+rVV10", "program": "dft", "energy_above_hull_meV_per_atom": 77, "magnetic_order": "none"}, "notes_on_the_results": {"notes": ["The bands are r²SCAN's, corrected by a fit to HSE06's own levels at 51 k-points. Near the edges the fit misses a point that is left out of it by about 3 meV, on average.", "The bands have a gap of 2.74 eV, against a gap of 2.05 eV in r²SCAN with spin–orbit coupling.", "Within 0.3 eV of their top, the valence bands have maxima at Γ (one valley) and at Γ (one valley, 0.22 eV lower).", "The sums count the calculated bands' states within 1.2 eV of the band edges, with BoltzTraP2's limit on the Fermi function's argument (fd._FD_XMAX) set to 60. For the second set, our script finds the mean squared velocity at each energy in bins of 0.005 meV, on up to eight randomly shifted k-meshes.", "BoltzTraP2 interpolated the bands from 868 k-points that symmetry leaves distinct, and misses further points near the edges by about 1 meV. The crystal's lattice planes lie up to 9.8 Å apart, so each k-point near a band edge was put on a line of 12 across the zone, at right angles to those planes. As a check, the sums were repeated with lines of half as many, and with a Fourier series that is smoother from one line to the next, each time with other random shifts. That changes the given tables of Seebeck coefficients and conductivities by 1% or less, with a coefficient's size taken as at least 86 μV/K and at most 500.", "The remaining notes are on the crystal's structure and ground state.", "Another structure of this formula, one from Alexandria in space group Cmc2_1, lies 24 meV per atom below the crystal."]}, "run_times": {"this_property": ["r²SCAN single point, 2 runs (10 atoms): 7 s (36 k-points) and 16 s (168 k-points) on 4 vCPUs.", "r²SCAN single point with band energies (10 atoms, 36 k-points, bands at 101 k-points): 8 s on 16 vCPUs (AMD EPYC).", "r²SCAN single point with band energies, 2 runs (10 atoms, 36 k-points): 8 s (bands at 28 k-points) and 12 s (bands at 15 k-points) on 4 vCPUs.", "r²SCAN+SOC single point with band energies, 6 runs (10 atoms, 36 k-points): from 8 s (bands at 20 k-points) to 45 s (bands at 119 k-points) on 16 vCPUs, summing to 2.3 min.", "Gaussian-process model of a hybrid's correction to the bands, 3 runs: 2 s each on 4 vCPUs (AMD EPYC), summing to 6 s.", "HSE06+SOC single point with band energies, 2 runs (10 atoms, 18 k-points, light settings): 1.8 min (bands at 24 k-points) and 2.0 min (bands at 19 k-points) on 16 vCPUs (Intel Xeon).", "r²SCAN+SOC single point with band energies, 4 runs (10 atoms, 36 k-points): from 23 s (bands at 140 k-points) to 53 s (bands at 141 k-points) on 16 vCPUs (Intel Xeon), summing to 2.1 min.", "BoltzTraP2, band interpolation and Boltzmann transport, 3 runs (10 atoms, 12 bands): from 13 s (868 irreducible k-points) to 18 s (628 irreducible k-points) on 4 vCPUs, summing to 46 s.", "BoltzTraP2, band interpolation and search for valleys (10 atoms, 12 bands, 313 irreducible k-points): 3 s on 4 vCPUs (AMD EPYC).", "Together these used 2.3 vCPU-hours."]}}